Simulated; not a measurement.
{"formula": "ScCo3Si7", "space_group": "R-3c", "property": "Bader charges", "method": {"name": "r²SCAN, with Bader's analysis of the density", "program": "our DFT code", "known_error": "In our tests on over 100 crystals, our DFT code's and VASP's mean charges of an element differed by 0.01 e in the median, and by about 0.3 e at most, in perchlorates, where our DFT code's match a calculation with all the electrons."}, "notes": ["Sites are numbered by element in the order of the structure's list, and are given only where an element's atoms differ by 0.05 e or more.", "A Bader charge is not an oxidation state: in a salt it's usually smaller, and in an alloy it also counts how the atoms share the space.", "Our own script averages the atoms' charges, and gives any maximum of the density on a bond between two like atoms of a non-metal or metalloid to those atoms.", "Electrons between the atoms, as in an electride, count as an atom's unless the density has a maximum there.", "The remaining notes are on the crystal's structure and ground state.", "r²SCAN puts the magnetic metals Cr, Fe and Co too low in energy beside many of their compounds, so one that has been made can seem unstable, most of all where that element is among its competing phases."], "structure": {"cell": {"a": 7.188, "c": 18.761}, "sites": [["Sc", "6b", 0, 0, 0], ["Co", "18e", 0.3227, 0, 0.25], ["Si", "6a", 0, 0, 0.25], ["Si", "36f", 0.0127, 0.2102, 0.1367]], "relaxed_in": "r²SCAN", "starting_structure": "a calculated one from the Alexandria database"}, "values": {"mean_charges_e": {"Sc": 1.63, "Co": -0.9, "Si": 0.15}, "charges_of_unlike_sites_e": {"Si1": 0.35, "Si2": 0.12}, "mean_basin_volumes_Å3": {"Sc": 10.2, "Co": 13.2, "Si": 12.9}}, "ground_state": {"method": "r²SCAN", "program": "our DFT code", "energy_above_hull_meV_per_atom": 35, "magnetic_order": "none"}, "run_times": {"this_property": ["Our DFT code, r²SCAN single point with Bader charges (22 atoms, 7×7×7 k-mesh): 30 s on 16 vCPUs (AMD EPYC)."]}}